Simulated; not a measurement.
{"material": "amorphous Sb₂₀As₁₃Se₅₆S₁₁", "nominal_atomic_percent": {"As": 13.0, "S": 11.0, "Sb": 20.0, "Se": 56.0}, "how_its_cells_were_made": "A learned potential (a NEP) cooled 6 melts of about 100 atoms (starting temperature 1200 K) at 0.7 K/ps, under 0.3 GPa, and another, PET-MAD, annealed them. VASP, in r²SCAN+rVV10 without spin, then relaxed each glass's atoms and volume at 0 K. The melts were cooled under a load, which was chosen to bring six trial glasses near their measured densities. So fast a quench leaves more disorder than a real glass has, and the composition may really crystallise or unmix.", "cell": "Number 6 of 6. One cell's values scatter about the glass's.", "atoms_in_the_cell": {"As": 13, "S": 11, "Sb": 21, "Se": 57}, "structure": {"method": "A learned potential's quench, last relaxed in r²SCAN+rVV10 by our DFT code.", "cubic_cell_side_angstrom": 14.361, "positions_angstrom": {"As": [[4.41, 10.78, 9.15], [7.74, 13.03, 12.81], [0.01, 9.92, 12.18], [13.21, 1.18, 1.49], [0.85, 12.39, 1.68], [12.59, 1.01, 7.01], [5.92, 12.96, 1.64], [10.12, 13.98, 9.75], [6.09, 3.27, 1.6], [11.25, 2.33, 11.98], [10.57, 10.5, 5.79], [6.08, 6.52, 2.99], [1.6, 0.63, 11.3]], "S": [[11.24, 6.44, 5.89], [3.55, 0.23, 8.65], [0.64, 12.07, 12.75], [9.53, 9.29, 13.7], [4.66, 4.89, 2.2], [14.24, 1.37, 12.53], [11.44, 7.59, 11.45], [6.8, 0.61, 13.53], [10.01, 11.64, 3.72], [13.45, 3.6, 9.83], [5.03, 14.34, 5.19]], "Sb": [[0.89, 3.03, 8.2], [5.78, 0.17, 7.57], [11.4, 7.68, 13.99], [9.71, 3.57, 1.86], [2.42, 12.87, 7.25], [0.02, 6.93, 2.01], [13.18, 6.33, 9.09], [8.05, 13.11, 4.39], [2.22, 7.36, 9.47], [6.0, 7.11, 10.04], [8.71, 9.83, 2.41], [0.26, 3.78, 12.06], [4.8, 2.33, 4.49], [13.54, 10.83, 4.17], [9.6, 7.54, 7.29], [3.06, 11.54, 12.89], [10.13, 6.57, 3.65], [8.11, 3.81, 7.9], [5.29, 0.87, 11.57], [9.83, 9.38, 11.17], [6.75, 7.21, 13.59]], "Se": [[0.06, 0.36, 8.44], [12.01, 13.88, 0.18], [12.38, 11.97, 6.28], [4.83, 5.48, 13.22], [9.66, 2.5, 5.52], [12.75, 0.38, 3.75], [6.49, 11.43, 14.21], [1.17, 12.49, 4.09], [8.74, 5.95, 1.3], [9.32, 3.77, 11.84], [12.1, 12.66, 10.1], [10.33, 0.98, 13.86], [10.91, 1.66, 8.74], [2.23, 9.02, 12.47], [7.68, 2.91, 10.37], [9.56, 5.8, 9.16], [11.16, 11.52, 11.94], [13.5, 8.93, 8.33], [3.27, 0.18, 13.08], [0.38, 8.8, 5.24], [1.93, 6.33, 0.29], [5.77, 8.34, 1.38], [5.59, 2.77, 7.74], [4.71, 5.58, 5.99], [11.84, 4.66, 2.79], [11.25, 8.64, 2.52], [3.92, 5.54, 9.87], [6.76, 6.03, 7.18], [13.19, 3.26, 6.52], [0.95, 5.96, 7.58], [6.32, 11.33, 3.47], [6.43, 12.97, 10.79], [11.22, 9.4, 8.47], [13.39, 9.4, 0.0], [12.22, 4.1, 13.27], [5.57, 8.88, 12.0], [2.21, 2.32, 5.05], [6.08, 3.56, 13.51], [8.14, 8.37, 4.46], [1.21, 3.29, 3.16], [1.51, 4.07, 0.16], [1.38, 8.92, 3.05], [1.12, 0.42, 1.35], [4.76, 11.61, 6.93], [8.02, 14.17, 2.03], [0.37, 6.63, 11.25], [4.42, 1.59, 2.0], [8.52, 4.13, 4.22], [3.04, 11.55, 1.19], [1.97, 10.99, 9.01], [5.09, 8.68, 8.19], [10.47, 0.95, 3.75], [4.46, 7.4, 4.57], [2.53, 2.81, 10.8], [1.09, 5.49, 3.99], [8.68, 11.37, 7.11], [9.4, 13.59, 7.46]]}}, "density": {"method": "The volume that VASP's r²SCAN+rVV10 gave after the learned potential's quench.", "known_error": "It was about 4% under the measured density in 32 chalcogenide glasses and films.", "g_per_cm3": 4.7}, "thermal_conductivity": {"method": "Calculated by the harmonic theory of Allen and Feldman, in r²SCAN+rVV10 without spin, by our plane-wave PAW DFT code. That relaxed the cell's atoms again at its volume, to 0.003 eV/Å, and found its force constants by perturbation theory, at 300 eV and Γ. They were interpolated to 4×4×4 wavevectors. The long-ranged forces of the Born charges are left out in this cell, where the filled and empty levels at that k-point, which may be a defect's, lie within 0.5 eV, and the levels there are smeared by 0.05 eV. A mode's diffusivity sums its couplings to the others by the heat flux, and we gave that sum's delta function a Gaussian's standard deviation of 0.36 meV, which is four spacings of the lower half of the modes. The modes have Bose–Einstein statistics, and the structure is frozen at every temperature. Anharmonicity, the long free paths of sound waves, any electrons' heat and a film's interfaces are left out.", "known_error": "It usually reads low, and it failed its check on changes. For about 35 chalcogenide glasses and films at room temperature, it gave a median of about 0.75 of the measured value, and 0.6 to 1.15 for eight in ten. Most bulk selenides read about 0.7, as did Ge₂Sb₂Te₅, the best-measured film, while one laboratory's films and two Te-rich glasses mostly read high. It followed the changes among bulk Ge–Ga–Se glasses, but among like tellurides it did worse than assuming none. Other temperatures are unchecked, and many such glasses soften or crystallise below 600 K.", "at_300_k_w_per_m_k": 0.147, "along_x_y_and_z_at_300_k_w_per_m_k": [0.125, 0.153, 0.164], "by_temperature_w_per_m_k": {"100 K": 0.136, "150 K": 0.142, "200 K": 0.145, "250 K": 0.146, "300 K": 0.147, "400 K": 0.148, "500 K": 0.148, "600 K": 0.149}}, "run_times": ["r²SCAN+rVV10 relaxation, perturbation theory and Allen–Feldman sums in our DFT code (102 atoms): 1,118 s on 16 vCPUs (AMD EPYC)."]}